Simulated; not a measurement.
{"formula": "Ba2CaF6", "space_group": "Immm", "property": "point defect", "of": {"defect": "interstitial H"}, "method": {"name": "HSE06 supercell at one k-point, with the atoms held where r²SCAN left them after a search in PBEsol, and corrected for its size", "program": "VASP 6.6.1, with our DFT code for the band gap and the permittivities, and pydefect 0.10.1 for the correction", "known_error": "Hydrogen's levels were 0.09 eV from measured ones on average in eight semiconductors, though in wide gaps it came out deep where a shallow state is also seen."}, "notes": ["Charges from +1 to −1 were calculated, in a supercell of 72 atoms whose images lie 10.3 Å apart. There, at one mean-value k-point, away from Γ, VASP relaxed eleven defect structures with PBEsol, and then, with r²SCAN, the best at each charge that the defect held. A relaxation stops, often at its first step in the second functional, once it is predicted to gain under 4 meV more in the first or 8 meV in the second, and that gain is counted. One that runs out of steps may have up to 50 meV left. The size correction (after Kumagai and Oba) uses a static permittivity of 7.6 to 11.1 by axis.", "Only its likeliest places were calculated, so a lower one may have been missed. Only the nearest neighbours are listed, so longer bonds may be left out.", "The remaining notes are on the crystal's structure and ground state.", "The gap of a halide in r²SCAN is typically 25 to 35% too narrow, by our tests."], "caution": "Some of these results are doubtful; see the notes after them.", "structure": {"cell": {"a": 4.219, "b": 5.993, "c": 12.493}, "sites": [["Ba", "4i", 0, 0, 0.3368], ["Ca", "2a", 0, 0, 0], ["F", "4h", 0, 0.278, 0.5], ["F", "8l", 0, 0.2347, 0.1536]], "relaxed_in": "r²SCAN", "starting_structure": "a calculated one from the Alexandria database"}, "values": {"host_band_gap_eV": 8.66, "stable_charges": [1, -1], "transition_levels": [{"charges": "+1/-1", "above_valence_band_eV": 5.86, "below_conduction_band_eV": 2.8}]}, "ground_state": {"method": "r²SCAN", "program": "our DFT code", "energy_above_hull_meV_per_atom": 43, "magnetic_order": "none"}, "notes_on_the_results": {"notes": ["VASP then ran HSE06 on three of the defect's structures and on the perfect cell, with the atoms held. Those are the states that were stable in r²SCAN or might become so, and the hybrid hasn't tested any other charge. The valence-band top is the perfect cell's highest level, moved by r²SCAN's step from its k-point to the true top, and the gap of 8.7 eV is HSE06's by our DFT code.", "As the Fermi level rises through the gap, the defect's charge goes from +1 to −1. (+1/−1) lies 5.86 eV above the valence-band top and 2.80 eV below the conduction-band bottom. It takes more than one electron at once (negative U), and there the charge 0 lies 1.03 eV higher.", "Counting from the valence-band top, the study from r²SCAN's energies, in the same gap, has (+1/−1) at 5.73 eV.", "At a charge of +1, it has 2 F at 1.13 Å. At a charge of −1, it has 8 F at 2.63 to 2.86 Å, 2 Ca at 2.75 to 3.01 Å and 4 Ba at 2.80 Å.", "HSE06 often makes so wide a gap too narrow, by a few tenths of an eV or, in the widest, by over 2 eV, so levels may lie further from one edge or both than is given, and one just inside the true gap may be missed."]}, "run_times": {"this_property": ["Our DFT code, r²SCAN single point (9 atoms, 64 k-points): 6 s on 4 vCPUs (Intel Xeon).", "Our DFT code, HSE06 single point with band energies (9 atoms, 48 k-points, bands at 5 k-points): 29 s on 16 vCPUs (AMD EPYC).", "Our DFT code, r²SCAN single point with band energies (9 atoms, 135 k-points, bands at 4 k-points): 9 s on 4 vCPUs (Intel Xeon).", "Our DFT code, r²SCAN DFPT Γ-point phonons, permittivity and Born charges with their ground state (9 atoms, 64 k-points, further k-points of its own for the field's response): 17 s on 16 vCPUs (AMD EPYC).", "pydefect, finite-size charge corrections, 13 runs: 2 to 3 s each on 4 vCPUs, summing to 29 s.", "Its runs, timed or not, include those on the perfect crystal, and the semilocal search for the defect's structures."]}}